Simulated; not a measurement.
{"pair": "Rb–Re", "atomic_numbers": [37, 75], "series": ["Short-range repulsion between Rb and another atom", "Short-range repulsion between Re and another atom"], "about": "The energy of two neutral atoms as they're pushed together, over that of the separate atoms in the same method. It sets how an ion scatters and slows in plasma etching, sputtering and implantation. Each value is that of the lowest electronic state found with the nuclei at rest. A real collision can be too fast to stay in that state, and can eject electrons, and in a solid the neighbours change the last few eV.", "method": "All-electron calculations in PySCF, spin-unrestricted, with scalar relativity (spin-free X2C), Gaussian nuclei, density fitting and no spin–orbit coupling. The basis is Dyall's uncontracted all-electron triple-zeta one, to which we added even-tempered diffuse functions, and d and f functions in its gaps. It has no counterpoise correction. Of the functionals, r²SCAN is the main one, and only ωB97M-V has a term for dispersion.", "search": "At each distance r²SCAN searched the spins and the numbers of filled σ, π, δ and φ orbitals, in the like double-zeta basis, with real orbitals and the symmetry C2v. It moved one electron at a time, tried the neighbouring distances' configurations and orbitals, and tried opposite spins on the two atoms. The other methods ranked up to twelve of its configurations within 2 eV of its lowest, in that basis. Its own lowest few and each of theirs were then run in the triple-zeta basis, where each method gives its lowest. They all start from r²SCAN's orbitals, so they can miss a state that it puts higher or lacks, as where Hartree–Fock would part the two spins further, or slide into another of the same symmetry. No solution's stability was tested, so one may be a saddle point, and too high. For each free atom, up to eight within 2 eV were run in every method. A d-block atom was also run from every high-spin filling of its s and d orbitals, and of their hybrids. Under about 100 eV, Hartree–Fock then made a like search of its own for the pair, and gives the lower of its two results. MP2 and CCSD(T) weren't run on that search's states.", "correlated_methods": "CCSD(T) is unrestricted MP2 in the triple-zeta basis, plus the difference between CCSD(T) and MP2 in the double-zeta one, without its highest empty orbitals. For the pair it's the lowest over the configurations that are lowest in r²SCAN, ωB97M-V or MP2. A run with an amplitude over 0.6 has broken down, and isn't counted, for the pair or for an atom. CCSD(T) also needs the same Hartree–Fock determinant in both bases. So under 100 eV it isn't given where a jump in the difference between their MP2 correlation energies suggests otherwise, as at about 0.2% of points. MP2 and CCSD(T) correlate the outer 36 of the 112 electrons, and are given only at distances where a gap still lies between those and the rest. In MP2 tests of four heavy pairs that freeze shallow shells, that raised the repulsion by up to 4% at 20 to 110 eV, and by up to 16% at a few eV.", "formulas": "ZBL, Kr–C and Molière aren't calculations of this pair. They're the general screened Coulomb formulas that simulators of sputtering and implantation use, with the last two on Firsov's screening length, as in SDTrimSP's manual (Mutzke et al., report IPP 2019-02).", "numerical_checks": "A sample of 89 pairs was searched again, about twice as widely. Atoms with open d shells are the hardest to search, and there is one such atom in 39 of those pairs, and two in 14. Of the sample's 1845 distances, the second search was over 0.05 eV lower at 5 (at worst by 0.08 eV, for Mg–La at 2.2 Å, or 4% of its energy of 2.11 eV), and the first at 4 (at worst by 0.12 eV, for Br–Zr at 2 Å, or 7.1% of its energy of -1.67 eV). At 24 test geometries of 12 pairs, a much finer grid, exact integrals on the same density, and dropping fewer nearly dependent functions each moved r²SCAN's repulsion by at most 0.004 eV, and at most 0.7%.", "lab_check": "This sort of pair hasn't been checked against measurements, which we have only for pairs of noble gases. Pairs of noble gases missed our check against 26 curves of 14 pairs, which were fitted to the scattering of fast beams between 1954 and 1974, and mostly come from one review (Leonas, Sov. Phys. Usp. 15, 266 (1973)). At the middles of those curves, from 0.4 to 78 eV, r²SCAN's closest approach is off by a mean 5.4% (the mark was 5%, the signed mean is +3.7% and the worst 13%), CCSD(T)'s by 5.4% and the ZBL formula's by 9.7%. In its changes between pairs, of a mean 0.61 Å, r²SCAN is off by 21% (the mark was a third), with the right sign in 219 of the 222 over 0.1 Å.", "doubts": ["All the methods lack spin–orbit coupling, which is strong in Re. In rough tests of six pairs with W, Pt, Pb or Bi (smeared r²SCAN without spin, in the double-zeta basis), it raised the repulsion by 8 to 48% at 2 to 5 eV, and moved it by up to 5% near 35 eV, and by at most 0.6% over 200 eV. So the last few eV are probably too low, and the free atom's spin needn't be the real one's.", "Some of these results are doubtful; see the notes after them."], "free_atoms_in_r²SCAN": {"Rb": {"spin": 1, "highest_filled_level_eV": -2.49}, "Re": {"spin": 5, "highest_filled_level_eV": -4.91}}, "energies_eV": [{"distance_Å": 0.35, "r²SCAN": 9419.4, "LDA": 9398.7, "PBE0": 9413.9, "ωB97M-V": 9419.3, "Hartree–Fock": 9425.6, "ZBL": 10363.2, "Kr–C": 9357.9, "Molière": 10671.2}, {"distance_Å": 0.4, "r²SCAN": 6466.8, "LDA": 6449.2, "PBE0": 6462.9, "ωB97M-V": 6467.1, "Hartree–Fock": 6475.0, "ZBL": 7131.3, "Kr–C": 6380.9, "Molière": 7611.5}, {"distance_Å": 0.45, "r²SCAN": 4561.0, "LDA": 4546.1, "PBE0": 4558.1, "ωB97M-V": 4561.4, "Hartree–Fock": 4569.6, "ZBL": 5046.5, "Kr–C": 4469.0, "Molière": 5543.7}, {"distance_Å": 0.5, "r²SCAN": 3247.0, "LDA": 3234.4, "PBE0": 3244.8, "ωB97M-V": 3247.5, "Hartree–Fock": 3254.6, "ZBL": 3652.9, "Kr–C": 3200.1, "Molière": 4100.1}, {"distance_Å": 0.6, "r²SCAN": 1703.7, "LDA": 1695.2, "PBE0": 1702.6, "ωB97M-V": 1704.2, "Hartree–Fock": 1708.5, "MP2": 1704.2, "CCSD(T)": 1705.5, "ZBL": 2017.4, "Kr–C": 1729.6, "Molière": 2317.2}, {"distance_Å": 0.7, "r²SCAN": 968.4, "LDA": 961.8, "PBE0": 968.0, "ωB97M-V": 969.1, "Hartree–Fock": 973.7, "MP2": 968.2, "CCSD(T)": 969.7, "ZBL": 1174.4, "Kr–C": 985.8, "Molière": 1350.1}, {"distance_Å": 0.8, "r²SCAN": 583.6, "LDA": 578.0, "PBE0": 583.4, "ωB97M-V": 584.4, "Hartree–Fock": 589.8, "MP2": 583.2, "CCSD(T)": 585.0, "ZBL": 711.1, "Kr–C": 583.7, "Molière": 803.6}, {"distance_Å": 0.9, "r²SCAN": 362.4, "LDA": 357.6, "PBE0": 362.4, "ωB97M-V": 363.2, "Hartree–Fock": 369.2, "MP2": 361.7, "CCSD(T)": 363.8, "ZBL": 444.2, "Kr–C": 355.3, "Molière": 486.0}, {"distance_Å": 1.0, "r²SCAN": 228.5, "LDA": 224.3, "PBE0": 228.9, "ωB97M-V": 230.1, "Hartree–Fock": 236.3, "MP2": 227.9, "CCSD(T)": 230.2, "ZBL": 284.9, "Kr–C": 220.7, "Molière": 297.6}, {"distance_Å": 1.1, "r²SCAN": 145.4, "LDA": 141.8, "PBE0": 145.7, "ωB97M-V": 146.8, "Hartree–Fock": 152.9, "MP2": 144.7, "CCSD(T)": 146.8, "ZBL": 186.9, "Kr–C": 139.2, "Molière": 184.1}, {"distance_Å": 1.2, "r²SCAN": 94.04, "LDA": 90.97, "PBE0": 94.35, "ωB97M-V": 95.35, "Hartree–Fock": 101.0, "MP2": 93.36, "CCSD(T)": 95.36, "ZBL": 125.2, "Kr–C": 88.8, "Molière": 114.8}, {"distance_Å": 1.3, "r²SCAN": 61.72, "LDA": 58.99, "PBE0": 62.01, "ωB97M-V": 62.92, "Hartree–Fock": 68.3, "MP2": 61.12, "CCSD(T)": 62.93, "ZBL": 85.41, "Kr–C": 57.16, "Molière": 72.12}, {"distance_Å": 1.4, "r²SCAN": 40.98, "LDA": 38.53, "PBE0": 41.25, "ωB97M-V": 42.08, "Hartree–Fock": 47.1, "MP2": 40.47, "CCSD(T)": 42.09, "ZBL": 59.27, "Kr–C": 37.07, "Molière": 45.57}, {"distance_Å": 1.5, "r²SCAN": 27.16, "LDA": 25.04, "PBE0": 27.41, "ωB97M-V": 28.1, "Hartree–Fock": 32.85, "MP2": 26.89, "CCSD(T)": 28.25, "ZBL": 41.77, "Kr–C": 24.18, "Molière": 28.94}, {"distance_Å": 1.6, "r²SCAN": 17.99, "LDA": 15.94, "PBE0": 18.13, "ωB97M-V": 18.66, "Hartree–Fock": 23.21, "MP2": 17.74, "CCSD(T)": 18.9, "ZBL": 29.85, "Kr–C": 15.85, "Molière": 18.46}, {"distance_Å": 1.8, "r²SCAN": 7.813, "LDA": 6.101, "PBE0": 7.971, "ωB97M-V": 8.381, "Hartree–Fock": 12.23, "MP2": 7.943, "CCSD(T)": 8.611, "ZBL": 15.8, "Kr–C": 6.897, "Molière": 7.598}, {"distance_Å": 2.0, "r²SCAN": 3.813, "LDA": 2.306, "PBE0": 3.912, "ωB97M-V": 4.202, "Hartree–Fock": 7.141, "MP2": 4.195, "CCSD(T)": 4.436, "ZBL": 8.692, "Kr–C": 3.04, "Molière": 3.166}, {"distance_Å": 2.2, "r²SCAN": 1.831, "LDA": 0.855, "PBE0": 2.018, "ωB97M-V": 2.293, "Hartree–Fock": 4.64, "MP2": 2.387, "CCSD(T)": 2.467, "ZBL": 4.926, "Kr–C": 1.354, "Molière": 1.333}, {"distance_Å": 2.4, "r²SCAN": 0.737, "LDA": -0.032, "PBE0": 0.948, "ωB97M-V": 1.17, "Hartree–Fock": 3.245, "MP2": 1.483, "CCSD(T)": 1.373, "ZBL": 2.855, "Kr–C": 0.608, "Molière": 0.566}, {"distance_Å": 2.6, "r²SCAN": 0.101, "LDA": -0.515, "PBE0": 0.325, "ωB97M-V": 0.525, "Hartree–Fock": 2.225, "MP2": 1.071, "CCSD(T)": 0.806, "ZBL": 1.682, "Kr–C": 0.275, "Molière": 0.242}, {"distance_Å": 2.8, "r²SCAN": -0.255, "LDA": -0.757, "PBE0": -0.024, "ωB97M-V": 0.171, "Hartree–Fock": 1.491, "MP2": 0.778, "CCSD(T)": 0.469, "ZBL": 1.003, "Kr–C": 0.125, "Molière": 0.104}, {"distance_Å": 3.0, "r²SCAN": -0.424, "LDA": -0.832, "PBE0": -0.187, "ωB97M-V": 0.011, "Hartree–Fock": 0.946, "MP2": 0.327, "CCSD(T)": 0.317, "ZBL": 0.604, "Kr–C": 0.057, "Molière": 0.045}], "closest_approach": {"about": "The turning point of a head-on collision with that energy in the centre-of-mass frame, by interpolating each method's energies.", "values": [{"energy_eV": 1, "distance_Å": {"r²SCAN": 2.341, "LDA": 2.174, "PBE0": 2.387, "ωB97M-V": 2.443, "Hartree–Fock": 2.977, "MP2": 2.646, "CCSD(T)": 2.518, "ZBL": 2.801, "Kr–C": 2.275, "Molière": 2.267}, "formulas'_errors_in_%_of_r²SCAN's_distance": {"ZBL": 19.7, "Kr–C": -2.8, "Molière": -3.2}, "of_the_methods_but_Hartree–Fock": {"spread_in_%_of_r²SCAN's_distance": 20.2, "against_ZBL": "all stop the atoms closer together"}}, {"energy_eV": 3, "distance_Å": {"r²SCAN": 2.067, "LDA": 1.945, "PBE0": 2.08, "ωB97M-V": 2.111, "Hartree–Fock": 2.443, "MP2": 2.115, "CCSD(T)": 2.132, "ZBL": 2.381, "Kr–C": 2.003, "Molière": 2.012}, "formulas'_errors_in_%_of_r²SCAN's_distance": {"ZBL": 15.2, "Kr–C": -3.1, "Molière": -2.7}, "of_the_methods_but_Hartree–Fock": {"spread_in_%_of_r²SCAN's_distance": 9.1, "against_ZBL": "all stop the atoms closer together"}}, {"energy_eV": 10, "distance_Å": {"r²SCAN": 1.738, "LDA": 1.697, "PBE0": 1.742, "ωB97M-V": 1.754, "Hartree–Fock": 1.87, "MP2": 1.739, "CCSD(T)": 1.76, "ZBL": 1.952, "Kr–C": 1.71, "Molière": 1.738}, "formulas'_errors_in_%_of_r²SCAN's_distance": {"ZBL": 12.3, "Kr–C": -1.6, "Molière": 0.0}, "of_the_methods_but_Hartree–Fock": {"spread_in_%_of_r²SCAN's_distance": 3.6, "against_ZBL": "all stop the atoms closer together"}}, {"energy_eV": 30, "distance_Å": {"r²SCAN": 1.476, "LDA": 1.458, "PBE0": 1.478, "ωB97M-V": 1.484, "Hartree–Fock": 1.526, "MP2": 1.473, "CCSD(T)": 1.485, "ZBL": 1.598, "Kr–C": 1.449, "Molière": 1.492}, "formulas'_errors_in_%_of_r²SCAN's_distance": {"ZBL": 8.3, "Kr–C": -1.8, "Molière": 1.1}, "of_the_methods_but_Hartree–Fock": {"spread_in_%_of_r²SCAN's_distance": 1.8, "against_ZBL": "all stop the atoms closer together"}}, {"energy_eV": 100, "distance_Å": {"r²SCAN": 1.186, "LDA": 1.178, "PBE0": 1.186, "ωB97M-V": 1.189, "Hartree–Fock": 1.203, "MP2": 1.184, "CCSD(T)": 1.189, "ZBL": 1.258, "Kr–C": 1.173, "Molière": 1.23}, "formulas'_errors_in_%_of_r²SCAN's_distance": {"ZBL": 6.1, "Kr–C": -1.0, "Molière": 3.7}, "of_the_methods_but_Hartree–Fock": {"spread_in_%_of_r²SCAN's_distance": 0.9, "against_ZBL": "all stop the atoms closer together"}}, {"energy_eV": 300, "distance_Å": {"r²SCAN": 0.941, "LDA": 0.937, "PBE0": 0.941, "ωB97M-V": 0.942, "Hartree–Fock": 0.946, "MP2": 0.94, "CCSD(T)": 0.942, "ZBL": 0.988, "Kr–C": 0.935, "Molière": 0.998}, "formulas'_errors_in_%_of_r²SCAN's_distance": {"ZBL": 5.0, "Kr–C": -0.6, "Molière": 6.1}, "of_the_methods_but_Hartree–Fock": {"spread_in_%_of_r²SCAN's_distance": 0.5, "against_ZBL": "all stop the atoms closer together"}}, {"energy_eV": 1000, "distance_Å": {"r²SCAN": 0.694, "LDA": 0.693, "PBE0": 0.694, "ωB97M-V": 0.694, "Hartree–Fock": 0.695, "MP2": 0.694, "CCSD(T)": 0.694, "ZBL": 0.731, "Kr–C": 0.697, "Molière": 0.757}, "formulas'_errors_in_%_of_r²SCAN's_distance": {"ZBL": 5.4, "Kr–C": 0.5, "Molière": 9.1}, "of_the_methods_but_Hartree–Fock": {"spread_in_%_of_r²SCAN's_distance": 0.2, "against_ZBL": "all stop the atoms closer together"}}, {"energy_eV": 3000, "distance_Å": {"r²SCAN": 0.512, "LDA": 0.511, "PBE0": 0.512, "ωB97M-V": 0.512, "Hartree–Fock": 0.512, "ZBL": 0.532, "Kr–C": 0.51, "Molière": 0.554}, "formulas'_errors_in_%_of_r²SCAN's_distance": {"ZBL": 4.0, "Kr–C": -0.3, "Molière": 8.2}, "of_the_methods_but_Hartree–Fock": {"spread_in_%_of_r²SCAN's_distance": 0.1, "against_ZBL": "all stop the atoms closer together"}}]}, "momentum_transfer_cross_section": {"about": "The classical scattering integral of 1 − cos θ over the impact area, at that energy in the centre-of-mass frame, by our own quadrature. A calculated curve counts only where it's positive, so the pair's attraction is left out. The nuclear stopping is the energy that the moving atom loses to one at rest, integrated over the impact area, and so is that area times half its loss in a head-on collision. It's for the elements' mean masses, and leaves out electronic stopping.", "values": [{"energy_eV": 100, "area_Å²": {"r²SCAN": 5.05, "LDA": 4.99, "PBE0": 5.05, "ωB97M-V": 5.08, "MP2": 5.01, "CCSD(T)": 5.07, "ZBL": 5.73, "Kr–C": 4.91, "Molière": 5.32}, "formulas'_errors_in_%_of_r²SCAN's_area": {"ZBL": 13.5, "Kr–C": -2.7, "Molière": 5.5}, "nuclear_stopping": {"Rb on Re": {"energy_in_the_laboratory_eV": 146, "eV_Å²": {"r²SCAN": 318.0, "ZBL": 360.0}}, "Re on Rb": {"energy_in_the_laboratory_eV": 318, "eV_Å²": {"r²SCAN": 692.0, "ZBL": 785.0}}}}, {"energy_eV": 300, "area_Å²": {"r²SCAN": 3.25, "LDA": 3.23, "PBE0": 3.26, "ωB97M-V": 3.26, "MP2": 3.24, "CCSD(T)": 3.26, "ZBL": 3.6, "Kr–C": 3.2, "Molière": 3.6}, "formulas'_errors_in_%_of_r²SCAN's_area": {"ZBL": 10.6, "Kr–C": -1.5, "Molière": 10.6}, "nuclear_stopping": {"Rb on Re": {"energy_in_the_laboratory_eV": 438, "eV_Å²": {"r²SCAN": 614.0, "ZBL": 679.0}}, "Re on Rb": {"energy_in_the_laboratory_eV": 954, "eV_Å²": {"r²SCAN": 1340.0, "ZBL": 1480.0}}}}, {"energy_eV": 1000, "area_Å²": {"r²SCAN": 1.84, "LDA": 1.84, "PBE0": 1.84, "ωB97M-V": 1.84, "MP2": 1.84, "CCSD(T)": 1.84, "ZBL": 2.03, "Kr–C": 1.85, "Molière": 2.15}, "formulas'_errors_in_%_of_r²SCAN's_area": {"ZBL": 10.4, "Kr–C": 0.2, "Molière": 16.9}, "nuclear_stopping": {"Rb on Re": {"energy_in_the_laboratory_eV": 1459, "eV_Å²": {"r²SCAN": 1160.0, "ZBL": 1280.0}}, "Re on Rb": {"energy_in_the_laboratory_eV": 3179, "eV_Å²": {"r²SCAN": 2530.0, "ZBL": 2790.0}}}}, {"energy_eV": 3000, "area_Å²": {"r²SCAN": 1.02, "LDA": 1.02, "PBE0": 1.02, "ωB97M-V": 1.02, "ZBL": 1.12, "Kr–C": 1.02, "Molière": 1.22}, "formulas'_errors_in_%_of_r²SCAN's_area": {"ZBL": 9.8, "Kr–C": 0.6, "Molière": 19.4}, "nuclear_stopping": {"Rb on Re": {"energy_in_the_laboratory_eV": 4377, "eV_Å²": {"r²SCAN": 1920.0, "ZBL": 2110.0}}, "Re on Rb": {"energy_in_the_laboratory_eV": 9536, "eV_Å²": {"r²SCAN": 4190.0, "ZBL": 4600.0}}}}]}, "electronic_states": {"about": "In r²SCAN. The screening is the energy as a share of the bare nuclei's repulsion. The spin is the excess of electrons with one spin over those with the other, or 2S. Where S² is well over S(S + 1), the determinant mixes several spin states, and its spin needn't be the true ground state's. Other methods' spins are given where their lowest configuration's differs. A dipole is positive if the second atom's end is. The next configuration's energy is over the lowest's, and is given only where one that was run lies within 1 eV. It has to differ in its numbers of σ, π, δ or φ electrons, or of doubly filled orbitals.", "values": [{"distance_Å": 0.35, "screening": 0.0825, "electrons": "40 σ, 47 π, 21 δ, 4 φ", "spin": 2, "S²": 2.04, "highest_filled_level_eV": -3.49, "dipole_D": -2.25, "next_configuration_eV": 0.01, "starts_tried": 16}, {"distance_Å": 0.4, "screening": 0.0647, "electrons": "40 σ, 48 π, 20 δ, 4 φ", "spin": 0, "S²": 0.0, "highest_filled_level_eV": -4.97, "dipole_D": -0.96, "starts_tried": 11}, {"distance_Å": 0.45, "screening": 0.0514, "electrons": "40 σ, 48 π, 20 δ, 4 φ", "spin": 0, "S²": 0.0, "highest_filled_level_eV": -5.95, "dipole_D": 0.13, "starts_tried": 10}, {"distance_Å": 0.5, "screening": 0.0406, "electrons": "40 σ, 48 π, 20 δ, 4 φ", "spin": 0, "S²": 0.0, "highest_filled_level_eV": -6.05, "dipole_D": -2.48, "starts_tried": 7}, {"distance_Å": 0.6, "screening": 0.0256, "electrons": "40 σ, 48 π, 20 δ, 4 φ", "spin": 0, "S²": 0.0, "highest_filled_level_eV": -5.88, "dipole_D": -2.19, "starts_tried": 6}, {"distance_Å": 0.7, "screening": 0.017, "electrons": "40 σ, 48 π, 20 δ, 4 φ", "spin": 0, "S²": 0.0, "highest_filled_level_eV": -5.76, "dipole_D": -1.76, "starts_tried": 6}, {"distance_Å": 0.8, "screening": 0.0117, "electrons": "40 σ, 48 π, 20 δ, 4 φ", "spin": 0, "S²": 0.0, "highest_filled_level_eV": -5.68, "dipole_D": -1.24, "starts_tried": 8}, {"distance_Å": 0.9, "screening": 0.00816, "electrons": "40 σ, 48 π, 20 δ, 4 φ", "spin": 0, "S²": 0.0, "highest_filled_level_eV": -5.5, "dipole_D": -0.49, "next_configuration_eV": 0.66, "starts_tried": 10}, {"distance_Å": 1.0, "screening": 0.00572, "electrons": "42 σ, 46 π, 20 δ, 4 φ", "spin": 2, "S²": 2.01, "highest_filled_level_eV": -4.85, "dipole_D": -0.86, "next_configuration_eV": 0.34, "starts_tried": 11}, {"distance_Å": 1.1, "screening": 0.004, "electrons": "42 σ, 46 π, 20 δ, 4 φ", "spin": 2, "S²": 2.01, "highest_filled_level_eV": -5.06, "dipole_D": -0.51, "next_configuration_eV": 0.93, "starts_tried": 17}, {"distance_Å": 1.2, "screening": 0.00282, "electrons": "42 σ, 46 π, 20 δ, 4 φ", "spin": 2, "S²": 2.01, "highest_filled_level_eV": -4.9, "dipole_D": -0.29, "next_configuration_eV": 0.97, "starts_tried": 16}, {"distance_Å": 1.3, "screening": 0.00201, "electrons": "42 σ, 46 π, 20 δ, 4 φ", "spin": 2, "S²": 2.01, "highest_filled_level_eV": -4.41, "dipole_D": -0.34, "next_configuration_eV": 0.76, "starts_tried": 19}, {"distance_Å": 1.4, "screening": 0.00144, "electrons": "42 σ, 46 π, 20 δ, 4 φ", "spin": 2, "S²": 2.01, "highest_filled_level_eV": -3.72, "dipole_D": -0.59, "next_configuration_eV": 0.12, "starts_tried": 18}, {"distance_Å": 1.5, "screening": 0.00102, "electrons": "42 σ, 47 π, 19 δ, 4 φ", "spin": 2, "S²": 2.01, "highest_filled_level_eV": -3.7, "dipole_D": -0.73, "next_configuration_eV": 0.31, "starts_tried": 20}, {"distance_Å": 1.6, "screening": 0.00072, "electrons": "42 σ, 48 π, 18 δ, 4 φ", "spin": 0, "S²": 1.01, "highest_filled_level_eV": -3.93, "dipole_D": -1.05, "spin_in_other_methods": {"LDA": 2, "PBE0": 2, "ωB97M-V": 2, "Hartree–Fock": 2, "MP2": 2, "CCSD(T)": 2}, "next_configuration_eV": 0.07, "starts_tried": 19}, {"distance_Å": 1.8, "screening": 0.000352, "electrons": "42 σ, 48 π, 18 δ, 4 φ", "spin": 0, "S²": 1.01, "highest_filled_level_eV": -3.73, "dipole_D": -2.44, "spin_in_other_methods": {"LDA": 2, "PBE0": 2, "ωB97M-V": 2, "Hartree–Fock": 4, "MP2": 2, "CCSD(T)": 2}, "next_configuration_eV": 0.49, "starts_tried": 19}, {"distance_Å": 2.0, "screening": 0.000191, "electrons": "42 σ, 48 π, 18 δ, 4 φ", "spin": 2, "S²": 2.19, "highest_filled_level_eV": -3.57, "dipole_D": -4.61, "spin_in_other_methods": {"Hartree–Fock": 4}, "next_configuration_eV": 0.12, "starts_tried": 31}, {"distance_Å": 2.2, "screening": 0.000101, "electrons": "43 σ, 47 π, 18 δ, 4 φ", "spin": 4, "S²": 6.07, "highest_filled_level_eV": -3.24, "dipole_D": -6.17, "next_configuration_eV": 0.33, "starts_tried": 26}, {"distance_Å": 2.4, "screening": 4.43e-05, "electrons": "43 σ, 47 π, 18 δ, 4 φ", "spin": 4, "S²": 6.08, "highest_filled_level_eV": -2.93, "dipole_D": -6.6, "next_configuration_eV": 0.41, "starts_tried": 17}, {"distance_Å": 2.6, "screening": 6.6e-06, "electrons": "43 σ, 47 π, 18 δ, 4 φ", "spin": 4, "S²": 6.09, "highest_filled_level_eV": -2.58, "dipole_D": -6.96, "spin_in_other_methods": {"Hartree–Fock": 6}, "next_configuration_eV": 0.35, "starts_tried": 21}, {"distance_Å": 2.8, "screening": -1.79e-05, "electrons": "43 σ, 47 π, 18 δ, 4 φ", "spin": 4, "S²": 6.12, "highest_filled_level_eV": -2.29, "dipole_D": -7.34, "spin_in_other_methods": {"Hartree–Fock": 6, "MP2": 6}, "next_configuration_eV": 0.25, "starts_tried": 22}, {"distance_Å": 3.0, "screening": -3.18e-05, "electrons": "43 σ, 47 π, 18 δ, 4 φ", "spin": 4, "S²": 6.16, "highest_filled_level_eV": -2.06, "dipole_D": -7.77, "spin_in_other_methods": {"Hartree–Fock": 6, "MP2": 6}, "next_configuration_eV": 0.18, "starts_tried": 22}]}, "convergence_with_the_basis": [{"distance_Å": 0.5, "r²SCAN_eV": {"double_zeta": 3271.4, "triple_zeta": 3247.0, "quadruple_zeta": 3243.3}, "triple_over_quadruple_in_%": 0.1}, {"distance_Å": 0.9, "r²SCAN_eV": {"double_zeta": 366.0, "triple_zeta": 362.4, "quadruple_zeta": 360.2}, "triple_over_quadruple_in_%": 0.6}, {"distance_Å": 1.5, "r²SCAN_eV": {"double_zeta": 27.72, "triple_zeta": 27.16, "quadruple_zeta": 26.95}, "triple_over_quadruple_in_%": 0.8}, {"distance_Å": 2.0, "r²SCAN_eV": {"double_zeta": 3.845, "triple_zeta": 3.813, "quadruple_zeta": 3.768}, "triple_over_quadruple_in_%": 1.2}], "against_VASP": {"about": "How close VASP's PAW files can come. These are other runs than those above: r²SCAN without spin and with Fermi smearing of 0.3 eV, for the pair and its atoms, so that both codes treat spin and occupations alike. The values are free energies. VASP had its PBE-made files, a cubic box of 11 Å and the stated cutoff. Its error is against PySCF with all electrons, and includes those of its frozen cores, its overlapping spheres, its cutoff and its box, and that of PySCF's basis. The box's reached 3.5% in tests with Cs, at 3 eV. VASP's error is given as a percentage only where the all-electron repulsion is over 3 eV. A null is a run that didn't converge or finish, as VASP's may not where its spheres overlap far.", "values": [{"distance_Å": 1.1, "all_electrons_eV": 142.6, "VASP_eV": {"Rb_pv and Re at 400 eV": 77.34, "Rb_sv and Re_pv at 400 eV": 139.5, "Rb_sv_GW and Re_sv_GW at 900 eV": 144.6}, "error_in_%": {"Rb_pv and Re at 400 eV": -45.8, "Rb_sv and Re_pv at 400 eV": -2.2, "Rb_sv_GW and Re_sv_GW at 900 eV": 1.4}}, {"distance_Å": 1.2, "all_electrons_eV": 91.26, "VASP_eV": {"Rb_pv and Re at 400 eV": 52.96, "Rb_sv and Re_pv at 400 eV": 98.11, "Rb_sv_GW and Re_sv_GW at 900 eV": 96.23}, "error_in_%": {"Rb_pv and Re at 400 eV": -42.0, "Rb_sv and Re_pv at 400 eV": 7.5, "Rb_sv_GW and Re_sv_GW at 900 eV": 5.4}}, {"distance_Å": 1.3, "all_electrons_eV": 58.9, "VASP_eV": {"Rb_pv and Re at 400 eV": 36.28, "Rb_sv and Re_pv at 400 eV": 67.56, "Rb_sv_GW and Re_sv_GW at 900 eV": 62.55}, "error_in_%": {"Rb_pv and Re at 400 eV": -38.4, "Rb_sv and Re_pv at 400 eV": 14.7, "Rb_sv_GW and Re_sv_GW at 900 eV": 6.2}}, {"distance_Å": 1.4, "all_electrons_eV": 37.96, "VASP_eV": {"Rb_pv and Re at 400 eV": 24.91, "Rb_sv and Re_pv at 400 eV": 45.18, "Rb_sv_GW and Re_sv_GW at 900 eV": 39.88}, "error_in_%": {"Rb_pv and Re at 400 eV": -34.4, "Rb_sv and Re_pv at 400 eV": 19.0, "Rb_sv_GW and Re_sv_GW at 900 eV": 5.1}}, {"distance_Å": 1.5, "all_electrons_eV": 24.18, "VASP_eV": {"Rb_pv and Re at 400 eV": 17.04, "Rb_sv and Re_pv at 400 eV": 29.16, "Rb_sv_GW and Re_sv_GW at 900 eV": 24.95}, "error_in_%": {"Rb_pv and Re at 400 eV": -29.5, "Rb_sv and Re_pv at 400 eV": 20.6, "Rb_sv_GW and Re_sv_GW at 900 eV": 3.2}}, {"distance_Å": 1.6, "all_electrons_eV": 15.08, "VASP_eV": {"Rb_pv and Re at 400 eV": 11.49, "Rb_sv and Re_pv at 400 eV": 18.13, "Rb_sv_GW and Re_sv_GW at 900 eV": 15.34}, "error_in_%": {"Rb_pv and Re at 400 eV": -23.8, "Rb_sv and Re_pv at 400 eV": 20.2, "Rb_sv_GW and Re_sv_GW at 900 eV": 1.7}}, {"distance_Å": 1.8, "all_electrons_eV": 5.226, "VASP_eV": {"Rb_pv and Re at 400 eV": 4.781, "Rb_sv and Re_pv at 400 eV": 6.228, "Rb_sv_GW and Re_sv_GW at 900 eV": 5.325}, "error_in_%": {"Rb_pv and Re at 400 eV": -8.5, "Rb_sv and Re_pv at 400 eV": 19.2, "Rb_sv_GW and Re_sv_GW at 900 eV": 1.9}}, {"distance_Å": 2.0, "all_electrons_eV": 1.241, "VASP_eV": {"Rb_pv and Re at 400 eV": 1.573, "Rb_sv and Re_pv at 400 eV": 1.639, "Rb_sv_GW and Re_sv_GW at 900 eV": 1.329}}, {"distance_Å": 2.2, "all_electrons_eV": -0.277, "VASP_eV": {"Rb_pv and Re at 400 eV": 0.094, "Rb_sv and Re_pv at 400 eV": -0.068, "Rb_sv_GW and Re_sv_GW at 900 eV": -0.203}}, {"distance_Å": 2.4, "all_electrons_eV": -0.936, "VASP_eV": {"Rb_pv and Re at 400 eV": -0.672, "Rb_sv and Re_pv at 400 eV": -0.815, "Rb_sv_GW and Re_sv_GW at 900 eV": -0.874}}]}, "notes_on_the_results": {"doubts": ["At 2, 2.6, 2.8, 3 Å a coupled-cluster amplitude is over 0.25, so one determinant describes the pair poorly, and MP2 and CCSD(T) are less sure there."]}, "run_times": ["a free atom's levels in PySCF, in r²SCAN and then Hartree–Fock, to choose its frozen core, 2 runs (1 atoms): 5 to 19 s each on 16 vCPUs (AMD EPYC).", "all-electron runs of a free atom in PySCF: a search of its configurations in r²SCAN, and then LDA, PBE0, ωB97M-V, Hartree–Fock, MP2 and CCSD(T), 2 runs (1 atoms): 30 to 233 s each on 16 vCPUs (AMD EPYC).", "all-electron runs of the pair at each distance in PySCF: a search of its configurations in r²SCAN, and then LDA, PBE0, ωB97M-V, Hartree–Fock, MP2 and CCSD(T) (2 atoms): 11,678 s on 32 vCPUs (AMD EPYC).", "a search of the pair's configurations, in all-electron Hartree–Fock in PySCF (2 atoms): 6,700 s on 32 vCPUs (Intel Xeon).", "all-electron runs of a free atom in PySCF, from each high-spin filling of its s and d orbitals: r²SCAN, LDA, PBE0, ωB97M-V, Hartree–Fock, MP2 and CCSD(T) (1 atoms): 267 s on 16 vCPUs (Intel Xeon).", "all-electron r²SCAN single points without spin in PySCF, of the pair and its atoms (2 atoms): 180 s on 16 vCPUs (AMD EPYC)."]}